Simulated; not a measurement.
{"series": "Gases splitting across Si–O in amorphous SiO₂ of low density", "what_changes": "the gas", "about": "These values are gathered from the members' own records, and the series may have further members that aren't given here. A pair of members is compared in the methods that have both. The methods disagree on it if two put it in opposite orders, each by more than any stated margin, and it's otherwise too close to tell if one is within that margin. Signs are counted likewise. A percentage is null where the mean size is within the margin. Agreement between methods doesn't show that they're right.", "quantities": [{"quantity": "the lowest top over the free gas, in eV", "methods_and_checks": ["Plane-wave PAW DFT in VASP 6.6.1, at Γ, in periodic amorphous cells with no surface, which a learned potential quenched or annealed and DFT relaxed. The learned potential PET-MAD searched the bonds, and r²SCAN+rVV10 repeated a few. The other methods are single points at its structures. A molecule H–Y splits across a bond M–X, to give M–Y and X–H. It reacts, with no second one to help it, and energies have no zero-point term. A top is a path's highest saddle, and its barrier counts from the lowest minimum found before it, inside the film. A lowest value is among the few bonds that DFT repeated, and a typical one is a mean over about three near the potential's median. Energies over the free gas include the strain of making room in a cell of fixed volume, which a surface would spare, and which can outweigh the bonds' own energies in a dense film or for a large molecule. At a metal, Y usually ends among several cations, of which M is only one and needn't be the nearest, so a film's different bonds can give much the same products. In a silicate X may have no second Si, so that the reaction there cuts no bridge between two Si. These reactions missed our thin check against measurements: the lowest energies of reaction were about 1.1 eV (530%) too low, the measured ones lay between our lowest and typical ones, and one of three orders was wrong. In small molecules all four functionals put such tops about 0.2 eV (15%) under CCSD(T)'s, so their agreement doesn't bound the error. A typical value is also unsure by about 0.2 eV (11 to 27%), from the choice of bonds. In films with a metal, a harder search moved values by up to 0.4 eV (about half their size), and a large molecule's typical ones by far more."], "members": [{"member": "H₂", "r²SCAN+rVV10": 1.99, "r²SCAN": 2.06, "rev-vdW-DF2": 1.94, "PBE0-D3(BJ)": 1.94}, {"member": "NH₃", "r²SCAN+rVV10": 0.56, "r²SCAN": 0.76, "rev-vdW-DF2": 0.58, "PBE0-D3(BJ)": 0.57}, {"member": "H₂O", "r²SCAN+rVV10": 0.39, "r²SCAN": 0.56, "rev-vdW-DF2": 0.44, "PBE0-D3(BJ)": 0.49}, {"member": "HF", "note": "M and X stay bonded.", "r²SCAN+rVV10": 0.35, "r²SCAN": 0.46, "rev-vdW-DF2": 0.35, "PBE0-D3(BJ)": 0.49}, {"member": "HCl", "note": "M and X stay bonded.", "r²SCAN+rVV10": 0.6, "r²SCAN": 0.8, "rev-vdW-DF2": 0.55, "PBE0-D3(BJ)": 0.63}], "agreement": {"margin": 0.1, "all methods": {"on_each_member's_sign": {"agree": 5, "disagree": 0}, "on_each_pair's_order": {"agree": 6, "disagree": 0, "too_close_to_tell": 4}}, "r²SCAN against r²SCAN+rVV10": {"on_each_member's_sign": {"agree": 5, "disagree": 0}, "on_each_pair's_order": {"agree": 8, "disagree": 0, "too_close_to_tell": 2}, "mean_difference": 0.15, "mean_absolute_difference_as_percent_of_the_mean_size": 19.3, "mean_absolute_difference_in_changes_between_members_as_percent_of_their_mean_size": 10.0}, "rev-vdW-DF2 against r²SCAN+rVV10": {"on_each_member's_sign": {"agree": 5, "disagree": 0}, "on_each_pair's_order": {"agree": 8, "disagree": 0, "too_close_to_tell": 2}, "mean_difference": -0.006, "mean_absolute_difference_as_percent_of_the_mean_size": 4.4, "mean_absolute_difference_in_changes_between_members_as_percent_of_their_mean_size": 7.7}, "PBE0-D3(BJ) against r²SCAN+rVV10": {"on_each_member's_sign": {"agree": 5, "disagree": 0}, "on_each_pair's_order": {"agree": 6, "disagree": 0, "too_close_to_tell": 4}, "mean_difference": 0.046, "mean_absolute_difference_as_percent_of_the_mean_size": 8.5, "mean_absolute_difference_in_changes_between_members_as_percent_of_their_mean_size": 13.5}}}, {"quantity": "the barrier at the bond with the lowest top, in eV", "methods_and_checks": ["Plane-wave PAW DFT in VASP 6.6.1, at Γ, in periodic amorphous cells with no surface, which a learned potential quenched or annealed and DFT relaxed. The learned potential PET-MAD searched the bonds, and r²SCAN+rVV10 repeated a few. The other methods are single points at its structures. A molecule H–Y splits across a bond M–X, to give M–Y and X–H. It reacts, with no second one to help it, and energies have no zero-point term. A top is a path's highest saddle, and its barrier counts from the lowest minimum found before it, inside the film. A lowest value is among the few bonds that DFT repeated, and a typical one is a mean over about three near the potential's median. Energies over the free gas include the strain of making room in a cell of fixed volume, which a surface would spare, and which can outweigh the bonds' own energies in a dense film or for a large molecule. At a metal, Y usually ends among several cations, of which M is only one and needn't be the nearest, so a film's different bonds can give much the same products. In a silicate X may have no second Si, so that the reaction there cuts no bridge between two Si. These reactions missed our thin check against measurements: the lowest energies of reaction were about 1.1 eV (530%) too low, the measured ones lay between our lowest and typical ones, and one of three orders was wrong. In small molecules all four functionals put such tops about 0.2 eV (15%) under CCSD(T)'s, so their agreement doesn't bound the error. A typical value is also unsure by about 0.2 eV (11 to 27%), from the choice of bonds. In films with a metal, a harder search moved values by up to 0.4 eV (about half their size), and a large molecule's typical ones by far more."], "members": [{"member": "H₂", "r²SCAN+rVV10": 2.08, "r²SCAN": 2.09, "rev-vdW-DF2": 2.06, "PBE0-D3(BJ)": 2.06}, {"member": "NH₃", "r²SCAN+rVV10": 1.42, "r²SCAN": 1.41, "rev-vdW-DF2": 1.39, "PBE0-D3(BJ)": 1.42}, {"member": "H₂O", "r²SCAN+rVV10": 0.95, "r²SCAN": 0.95, "rev-vdW-DF2": 0.95, "PBE0-D3(BJ)": 0.96}, {"member": "HF", "note": "M and X stay bonded.", "r²SCAN+rVV10": 0.72, "r²SCAN": 0.74, "rev-vdW-DF2": 0.7, "PBE0-D3(BJ)": 0.81}, {"member": "HCl", "note": "M and X stay bonded.", "r²SCAN+rVV10": 0.95, "r²SCAN": 0.97, "rev-vdW-DF2": 0.89, "PBE0-D3(BJ)": 0.99}], "agreement": {"margin": 0.1, "all methods": {"on_each_member's_sign": {"agree": 5, "disagree": 0}, "on_each_pair's_order": {"agree": 9, "disagree": 0, "too_close_to_tell": 1}}, "r²SCAN against r²SCAN+rVV10": {"on_each_member's_sign": {"agree": 5, "disagree": 0}, "on_each_pair's_order": {"agree": 9, "disagree": 0, "too_close_to_tell": 1}, "mean_difference": 0.008, "mean_absolute_difference_as_percent_of_the_mean_size": 1.0, "mean_absolute_difference_in_changes_between_members_as_percent_of_their_mean_size": 2.5}, "rev-vdW-DF2 against r²SCAN+rVV10": {"on_each_member's_sign": {"agree": 5, "disagree": 0}, "on_each_pair's_order": {"agree": 9, "disagree": 0, "too_close_to_tell": 1}, "mean_difference": -0.026, "mean_absolute_difference_as_percent_of_the_mean_size": 2.1, "mean_absolute_difference_in_changes_between_members_as_percent_of_their_mean_size": 4.1}, "PBE0-D3(BJ) against r²SCAN+rVV10": {"on_each_member's_sign": {"agree": 5, "disagree": 0}, "on_each_pair's_order": {"agree": 9, "disagree": 0, "too_close_to_tell": 1}, "mean_difference": 0.024, "mean_absolute_difference_as_percent_of_the_mean_size": 2.6, "mean_absolute_difference_in_changes_between_members_as_percent_of_their_mean_size": 8.2}}}, {"quantity": "the lowest energy of reaction, in eV", "methods_and_checks": ["Plane-wave PAW DFT in VASP 6.6.1, at Γ, in periodic amorphous cells with no surface, which a learned potential quenched or annealed and DFT relaxed. The learned potential PET-MAD searched the bonds, and r²SCAN+rVV10 repeated a few. The other methods are single points at its structures. A molecule H–Y splits across a bond M–X, to give M–Y and X–H. It reacts, with no second one to help it, and energies have no zero-point term. A top is a path's highest saddle, and its barrier counts from the lowest minimum found before it, inside the film. A lowest value is among the few bonds that DFT repeated, and a typical one is a mean over about three near the potential's median. Energies over the free gas include the strain of making room in a cell of fixed volume, which a surface would spare, and which can outweigh the bonds' own energies in a dense film or for a large molecule. At a metal, Y usually ends among several cations, of which M is only one and needn't be the nearest, so a film's different bonds can give much the same products. In a silicate X may have no second Si, so that the reaction there cuts no bridge between two Si. These reactions missed our thin check against measurements: the lowest energies of reaction were about 1.1 eV (530%) too low, the measured ones lay between our lowest and typical ones, and one of three orders was wrong. In small molecules all four functionals put such tops about 0.2 eV (15%) under CCSD(T)'s, so their agreement doesn't bound the error. A typical value is also unsure by about 0.2 eV (11 to 27%), from the choice of bonds. In films with a metal, a harder search moved values by up to 0.4 eV (about half their size), and a large molecule's typical ones by far more."], "members": [{"member": "H₂", "r²SCAN+rVV10": 0.42, "r²SCAN": 0.51, "rev-vdW-DF2": 0.55, "PBE0-D3(BJ)": 0.27}, {"member": "NH₃", "r²SCAN+rVV10": -0.17, "r²SCAN": 0.01, "rev-vdW-DF2": -0.04, "PBE0-D3(BJ)": -0.17}, {"member": "H₂O", "r²SCAN+rVV10": -0.63, "r²SCAN": -0.49, "rev-vdW-DF2": -0.45, "PBE0-D3(BJ)": -0.56}, {"member": "HF", "r²SCAN+rVV10": -0.91, "r²SCAN": -0.82, "rev-vdW-DF2": -0.69, "PBE0-D3(BJ)": -0.79}, {"member": "HCl", "r²SCAN+rVV10": -0.27, "r²SCAN": -0.05, "rev-vdW-DF2": -0.08, "PBE0-D3(BJ)": -0.32}], "agreement": {"margin": 0.1, "all methods": {"on_each_member's_sign": {"agree": 3, "disagree": 0, "too_close_to_tell": 2}, "on_each_pair's_order": {"agree": 9, "disagree": 0, "too_close_to_tell": 1}}, "r²SCAN against r²SCAN+rVV10": {"on_each_member's_sign": {"agree": 3, "disagree": 0, "too_close_to_tell": 2}, "on_each_pair's_order": {"agree": 9, "disagree": 0, "too_close_to_tell": 1}, "mean_difference": 0.144, "mean_absolute_difference_as_percent_of_the_mean_size": 30.0, "mean_absolute_difference_in_changes_between_members_as_percent_of_their_mean_size": 11.2}, "rev-vdW-DF2 against r²SCAN+rVV10": {"on_each_member's_sign": {"agree": 3, "disagree": 0, "too_close_to_tell": 2}, "on_each_pair's_order": {"agree": 9, "disagree": 0, "too_close_to_tell": 1}, "mean_difference": 0.17, "mean_absolute_difference_as_percent_of_the_mean_size": 35.4, "mean_absolute_difference_in_changes_between_members_as_percent_of_their_mean_size": 7.7}, "PBE0-D3(BJ) against r²SCAN+rVV10": {"on_each_member's_sign": {"agree": 5, "disagree": 0}, "on_each_pair's_order": {"agree": 9, "disagree": 0, "too_close_to_tell": 1}, "mean_difference": -0.002, "mean_absolute_difference_as_percent_of_the_mean_size": 16.2, "mean_absolute_difference_in_changes_between_members_as_percent_of_their_mean_size": 21.2}}}, {"quantity": "a typical top over the free gas, in eV", "methods_and_checks": ["Plane-wave PAW DFT in VASP 6.6.1, at Γ, in periodic amorphous cells with no surface, which a learned potential quenched or annealed and DFT relaxed. The learned potential PET-MAD searched the bonds, and r²SCAN+rVV10 repeated a few. The other methods are single points at its structures. A molecule H–Y splits across a bond M–X, to give M–Y and X–H. It reacts, with no second one to help it, and energies have no zero-point term. A top is a path's highest saddle, and its barrier counts from the lowest minimum found before it, inside the film. A lowest value is among the few bonds that DFT repeated, and a typical one is a mean over about three near the potential's median. Energies over the free gas include the strain of making room in a cell of fixed volume, which a surface would spare, and which can outweigh the bonds' own energies in a dense film or for a large molecule. At a metal, Y usually ends among several cations, of which M is only one and needn't be the nearest, so a film's different bonds can give much the same products. In a silicate X may have no second Si, so that the reaction there cuts no bridge between two Si. These reactions missed our thin check against measurements: the lowest energies of reaction were about 1.1 eV (530%) too low, the measured ones lay between our lowest and typical ones, and one of three orders was wrong. In small molecules all four functionals put such tops about 0.2 eV (15%) under CCSD(T)'s, so their agreement doesn't bound the error. A typical value is also unsure by about 0.2 eV (11 to 27%), from the choice of bonds. In films with a metal, a harder search moved values by up to 0.4 eV (about half their size), and a large molecule's typical ones by far more."], "members": [{"member": "H₂", "note": "It's over 3 bonds. M and X stay bonded at 1 of them.", "r²SCAN+rVV10": 2.55, "r²SCAN": 2.65, "rev-vdW-DF2": 2.52, "PBE0-D3(BJ)": 2.5}, {"member": "NH₃", "note": "It's over 3 bonds.", "r²SCAN+rVV10": 1.74, "r²SCAN": 1.95, "rev-vdW-DF2": 1.7, "PBE0-D3(BJ)": 1.74}, {"member": "H₂O", "note": "It's over 3 bonds.", "r²SCAN+rVV10": 1.28, "r²SCAN": 1.46, "rev-vdW-DF2": 1.29, "PBE0-D3(BJ)": 1.37}, {"member": "HF", "note": "It's over 3 bonds. M and X stay bonded at 2 of them.", "r²SCAN+rVV10": 0.88, "r²SCAN": 1.04, "rev-vdW-DF2": 0.96, "PBE0-D3(BJ)": 1.07}, {"member": "HCl", "note": "It's over 3 bonds.", "r²SCAN+rVV10": 1.68, "r²SCAN": 1.91, "rev-vdW-DF2": 1.63, "PBE0-D3(BJ)": 1.69}], "agreement": {"margin": 0.1, "all methods": {"on_each_member's_sign": {"agree": 5, "disagree": 0}, "on_each_pair's_order": {"agree": 9, "disagree": 0, "too_close_to_tell": 1}}, "r²SCAN against r²SCAN+rVV10": {"on_each_member's_sign": {"agree": 5, "disagree": 0}, "on_each_pair's_order": {"agree": 9, "disagree": 0, "too_close_to_tell": 1}, "mean_difference": 0.176, "mean_absolute_difference_as_percent_of_the_mean_size": 10.8, "mean_absolute_difference_in_changes_between_members_as_percent_of_their_mean_size": 8.2}, "rev-vdW-DF2 against r²SCAN+rVV10": {"on_each_member's_sign": {"agree": 5, "disagree": 0}, "on_each_pair's_order": {"agree": 9, "disagree": 0, "too_close_to_tell": 1}, "mean_difference": -0.006, "mean_absolute_difference_as_percent_of_the_mean_size": 2.6, "mean_absolute_difference_in_changes_between_members_as_percent_of_their_mean_size": 8.2}, "PBE0-D3(BJ) against r²SCAN+rVV10": {"on_each_member's_sign": {"agree": 5, "disagree": 0}, "on_each_pair's_order": {"agree": 9, "disagree": 0, "too_close_to_tell": 1}, "mean_difference": 0.048, "mean_absolute_difference_as_percent_of_the_mean_size": 4.2, "mean_absolute_difference_in_changes_between_members_as_percent_of_their_mean_size": 15.0}}}, {"quantity": "a typical barrier, in eV", "methods_and_checks": ["Plane-wave PAW DFT in VASP 6.6.1, at Γ, in periodic amorphous cells with no surface, which a learned potential quenched or annealed and DFT relaxed. The learned potential PET-MAD searched the bonds, and r²SCAN+rVV10 repeated a few. The other methods are single points at its structures. A molecule H–Y splits across a bond M–X, to give M–Y and X–H. It reacts, with no second one to help it, and energies have no zero-point term. A top is a path's highest saddle, and its barrier counts from the lowest minimum found before it, inside the film. A lowest value is among the few bonds that DFT repeated, and a typical one is a mean over about three near the potential's median. Energies over the free gas include the strain of making room in a cell of fixed volume, which a surface would spare, and which can outweigh the bonds' own energies in a dense film or for a large molecule. At a metal, Y usually ends among several cations, of which M is only one and needn't be the nearest, so a film's different bonds can give much the same products. In a silicate X may have no second Si, so that the reaction there cuts no bridge between two Si. These reactions missed our thin check against measurements: the lowest energies of reaction were about 1.1 eV (530%) too low, the measured ones lay between our lowest and typical ones, and one of three orders was wrong. In small molecules all four functionals put such tops about 0.2 eV (15%) under CCSD(T)'s, so their agreement doesn't bound the error. A typical value is also unsure by about 0.2 eV (11 to 27%), from the choice of bonds. In films with a metal, a harder search moved values by up to 0.4 eV (about half their size), and a large molecule's typical ones by far more."], "members": [{"member": "H₂", "note": "It's over 3 bonds. M and X stay bonded at 1 of them.", "r²SCAN+rVV10": 2.64, "r²SCAN": 2.64, "rev-vdW-DF2": 2.59, "PBE0-D3(BJ)": 2.6}, {"member": "NH₃", "note": "It's over 3 bonds. A doubt at one of them: Before the top, the reacting atoms have an imaginary vibration, of 126 cm⁻¹, so a lower structure may lie near.", "r²SCAN+rVV10": 2.18, "r²SCAN": 2.18, "rev-vdW-DF2": 2.09, "PBE0-D3(BJ)": 2.16}, {"member": "H₂O", "note": "It's over 3 bonds.", "r²SCAN+rVV10": 1.62, "r²SCAN": 1.64, "rev-vdW-DF2": 1.56, "PBE0-D3(BJ)": 1.65}, {"member": "HF", "note": "It's over 3 bonds. M and X stay bonded at 2 of them.", "r²SCAN+rVV10": 1.2, "r²SCAN": 1.24, "rev-vdW-DF2": 1.23, "PBE0-D3(BJ)": 1.29}, {"member": "HCl", "note": "It's over 3 bonds.", "r²SCAN+rVV10": 2.03, "r²SCAN": 2.05, "rev-vdW-DF2": 1.94, "PBE0-D3(BJ)": 2.04}], "agreement": {"margin": 0.1, "all methods": {"on_each_member's_sign": {"agree": 5, "disagree": 0}, "on_each_pair's_order": {"agree": 10, "disagree": 0}}, "r²SCAN against r²SCAN+rVV10": {"on_each_member's_sign": {"agree": 5, "disagree": 0}, "on_each_pair's_order": {"agree": 10, "disagree": 0}, "mean_difference": 0.016, "mean_absolute_difference_as_percent_of_the_mean_size": 0.8, "mean_absolute_difference_in_changes_between_members_as_percent_of_their_mean_size": 2.9}, "rev-vdW-DF2 against r²SCAN+rVV10": {"on_each_member's_sign": {"agree": 5, "disagree": 0}, "on_each_pair's_order": {"agree": 10, "disagree": 0}, "mean_difference": -0.052, "mean_absolute_difference_as_percent_of_the_mean_size": 3.3, "mean_absolute_difference_in_changes_between_members_as_percent_of_their_mean_size": 8.1}, "PBE0-D3(BJ) against r²SCAN+rVV10": {"on_each_member's_sign": {"agree": 5, "disagree": 0}, "on_each_pair's_order": {"agree": 10, "disagree": 0}, "mean_difference": 0.014, "mean_absolute_difference_as_percent_of_the_mean_size": 2.0, "mean_absolute_difference_in_changes_between_members_as_percent_of_their_mean_size": 9.0}}}, {"quantity": "a typical energy of reaction, in eV", "methods_and_checks": ["Plane-wave PAW DFT in VASP 6.6.1, at Γ, in periodic amorphous cells with no surface, which a learned potential quenched or annealed and DFT relaxed. The learned potential PET-MAD searched the bonds, and r²SCAN+rVV10 repeated a few. The other methods are single points at its structures. A molecule H–Y splits across a bond M–X, to give M–Y and X–H. It reacts, with no second one to help it, and energies have no zero-point term. A top is a path's highest saddle, and its barrier counts from the lowest minimum found before it, inside the film. A lowest value is among the few bonds that DFT repeated, and a typical one is a mean over about three near the potential's median. Energies over the free gas include the strain of making room in a cell of fixed volume, which a surface would spare, and which can outweigh the bonds' own energies in a dense film or for a large molecule. At a metal, Y usually ends among several cations, of which M is only one and needn't be the nearest, so a film's different bonds can give much the same products. In a silicate X may have no second Si, so that the reaction there cuts no bridge between two Si. These reactions missed our thin check against measurements: the lowest energies of reaction were about 1.1 eV (530%) too low, the measured ones lay between our lowest and typical ones, and one of three orders was wrong. In small molecules all four functionals put such tops about 0.2 eV (15%) under CCSD(T)'s, so their agreement doesn't bound the error. A typical value is also unsure by about 0.2 eV (11 to 27%), from the choice of bonds. In films with a metal, a harder search moved values by up to 0.4 eV (about half their size), and a large molecule's typical ones by far more."], "members": [{"member": "H₂", "note": "It's over 3 bonds. M and X stay bonded at 1 of them.", "r²SCAN+rVV10": 1.69, "r²SCAN": 1.78, "rev-vdW-DF2": 1.65, "PBE0-D3(BJ)": 1.59}, {"member": "NH₃", "note": "It's over 3 bonds.", "r²SCAN+rVV10": 0.87, "r²SCAN": 1.07, "rev-vdW-DF2": 0.89, "PBE0-D3(BJ)": 0.86}, {"member": "H₂O", "note": "It's over 3 bonds.", "r²SCAN+rVV10": 0.34, "r²SCAN": 0.49, "rev-vdW-DF2": 0.39, "PBE0-D3(BJ)": 0.41}, {"member": "HF", "note": "It's over 3 bonds. M and X stay bonded at 2 of them.", "r²SCAN+rVV10": 0.31, "r²SCAN": 0.46, "rev-vdW-DF2": 0.43, "PBE0-D3(BJ)": 0.48}, {"member": "HCl", "note": "It's over 3 bonds.", "r²SCAN+rVV10": 0.94, "r²SCAN": 1.2, "rev-vdW-DF2": 1.0, "PBE0-D3(BJ)": 0.92}], "agreement": {"margin": 0.1, "all methods": {"on_each_member's_sign": {"agree": 5, "disagree": 0}, "on_each_pair's_order": {"agree": 8, "disagree": 0, "too_close_to_tell": 2}}, "r²SCAN against r²SCAN+rVV10": {"on_each_member's_sign": {"agree": 5, "disagree": 0}, "on_each_pair's_order": {"agree": 8, "disagree": 0, "too_close_to_tell": 2}, "mean_difference": 0.17, "mean_absolute_difference_as_percent_of_the_mean_size": 20.5, "mean_absolute_difference_in_changes_between_members_as_percent_of_their_mean_size": 11.6}, "rev-vdW-DF2 against r²SCAN+rVV10": {"on_each_member's_sign": {"agree": 5, "disagree": 0}, "on_each_pair's_order": {"agree": 8, "disagree": 0, "too_close_to_tell": 2}, "mean_difference": 0.042, "mean_absolute_difference_as_percent_of_the_mean_size": 7.0, "mean_absolute_difference_in_changes_between_members_as_percent_of_their_mean_size": 10.7}, "PBE0-D3(BJ) against r²SCAN+rVV10": {"on_each_member's_sign": {"agree": 5, "disagree": 0}, "on_each_pair's_order": {"agree": 8, "disagree": 0, "too_close_to_tell": 2}, "mean_difference": 0.022, "mean_absolute_difference_as_percent_of_the_mean_size": 8.9, "mean_absolute_difference_in_changes_between_members_as_percent_of_their_mean_size": 18.7}}}]}